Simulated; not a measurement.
{"formula": "FeNi2", "space_group": "Immm", "property": "magnetocrystalline anisotropy and orbital moments", "method": {"name": "r²SCAN with spin–orbit coupling, in the projected form, by second variation, summed by tetrahedra", "program": "dft", "known_error": "On 20 ferromagnetic metals in our tests, given their measured structures and orders, it had the measured easy direction for 16 and the anisotropy constant within a factor of two for 10, but another order can reverse its sign. r²SCAN has no unique form for spins that can tilt. On 60 random magnets with small cells, in the DFT code but with smearing, older PAW data and coarser k-meshes, the spin–orbit part in its multicollinear form, which we trust less, differed from the projected form's by a median of 21%, and had the other sign for 6. In the projected form, second variation came within 10% of self-consistent runs for 56 of the 58 of those that had both."}, "notes": ["The anisotropy field is 2K/M, the magnetic hardness is √(K/μ₀M²), and the bound on the energy product is for a coercivity as large as that field.", "The anisotropy is for 0 K, and includes the dipolar energy. We haven't tested the orbital moments against measurements.", "The remaining notes are on the crystal's structure and ground state.", "r²SCAN puts the magnetic metals Cr, Fe and Co too low in energy beside many of their compounds, so one that has been made can seem unstable, most of all where that element is among its competing phases.", "r²SCAN can give a metal moments that are too large, or that the real one lacks, and can choose the wrong order."], "structure": {"cell": {"a": 2.524, "b": 3.425, "c": 7.596}, "sites": [["Fe", "2a", 0, 0, 0], ["Ni", "4i", 0, 0, 0.333]], "relaxed_in": "r²SCAN", "starting_structure": "a calculated one from the Alexandria database"}, "values": {"anisotropy_constant_MJ_per_m3": 0.81, "anisotropy_energy_meV_per_magnetic_atom": 0.056, "easy_axis": "c", "hard_axis": "b", "direction_is_clear_of_the_k_point_error": true, "anisotropy_field_T": 1.4, "magnetic_hardness_parameter": 0.68, "bound_on_the_energy_product_kJ_per_m3": 439, "spin_magnetisation_T": 1.49, "orbital_moments_μB": {"spins along c": {"Fe": 0.059, "Ni": 0.051}, "spins along a": {"Fe": 0.047, "Ni": 0.039}}}, "measured": ["Measured on FeNi2 (alloy, Fm-3m): saturation moment per atom 1.444 μB (2 K, SQUID)."], "ground_state": {"method": "r²SCAN", "program": "dft", "energy_above_hull_meV_per_atom": 37, "magnetic_order": "ferromagnetic"}, "notes_on_the_results": {"notes": ["Spin–orbit coupling is added to the collinear state by second variation. In r²SCAN the spin moments within atomic spheres are Fe 3.03, Ni 0.70 μB. The magnetic atoms are taken to be those of Fe and Ni.", "The easiest direction is c. Spins along a cost 0.056 meV per magnetic atom more, and along b, the hardest, 0.069. The barrier between the first two is K = 0.81 MJ/m³, to within about 0.03 from the k-points and how they are summed.", "In meV per magnetic atom, the energy along a less that along c is made of +0.070 from spin–orbit coupling in second variation with smearing, +0.000 from removing the smearing and −0.014 from the dipolar fields between the atoms (without a sample's shape). Half the change in each element's spin–orbit energy is Fe +0.030, Ni +0.038. That splits what two elements cause together equally between them, and would add up to the first part if second order were exact.", "Orbital moments are means over a site's atoms, projected on orthogonalised (Löwdin) atomic orbitals, in second variation, and positive where parallel to the atom's spin.", "The dipolar part is summed over the spin density of the run without spin–orbit coupling. It leaves out each atom's field on itself, taking an atom to be all the points that lie nearest to it.", "In its projected form, r²SCAN sees the spin density only along the direction that is being tested, so a tilt of the spins away from that direction has no exchange field.", "The finest k-mesh has 9,000 points. The directions' energies are summed on it by tetrahedra, which have no smearing but converge more slowly with the k-mesh. The density, the spin and orbital moments and the elements' shares have a Gaussian smearing of 0.1 eV. The PAW data and the cutoff, of 561 eV, are the defaults of the DFT code.", "The remaining notes are on the crystal's structure and ground state.", "Another structure of this formula, one from Alexandria in space group I4_1/amd, lies 22 meV per atom below the crystal."]}, "run_times": {"this_property": ["r²SCAN single point (3 atoms, 1,125 k-points, spin-polarised): 11 s on 4 vCPUs (Intel Xeon).", "NumPy and SciPy, dipolar sum over the spin density: 1 s on 4 vCPUs (Intel Xeon).", "r²SCAN single point with force-theorem magnetic anisotropy, continued from the converged state (3 atoms, 1,125 k-points, 9,000-point k-mesh for the non-self-consistent bands, spin-polarised): 88 s on 4 vCPUs (Intel Xeon).", "Together these used 6.7 vCPU-minutes."]}}